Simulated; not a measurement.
{"formula": "KCrBrCl2", "space_group": "P4/mmm", "property": "orbital make-up of the electronic states", "method": {"name": "r²SCAN+U+rVV10 (U = 1 eV on Cr), with Löwdin's projections of the states", "program": "our DFT code", "known_error": "In our tests on eleven compounds of Cr to Ni, VASP's U, which acts on other orbitals than our DFT code's, gave the d states 1 to 9 points more of the valence edge, in one made the lowest empty state another band's, and moved the d states' centre up by up to 0.4 eV and the anion's p down by up to 0.6 in the five where those were compared, while another choice of orbitals often changes a share by 10 to 60% of itself."}, "notes": ["Our DFT code projects the states on free atoms' orbitals, made orthogonal by Löwdin's method, and our own script averages over energy, so counts and shares are approximate.", "A shell's centre is the mean energy of the middle 80% of its filled states, over all its element's atoms, and its marks are the means around their 10% and 90% points. Its count includes its share of the bonds, so a formally empty shell has one too.", "Energies are from the Fermi level, and states are counted down to −17 eV. A shell may have gaps between its marks, so its centre is a mean and needn't be a level. Weight in a distant band can pull a mark far out, and the centre too.", "The U lowers the filled states of the shell that it acts on and raises the empty ones, so these figures depend on its size.", "Densities of states are of both spins, and are converged to about 5%, except beside narrow peaks and in dips. Those at the Fermi level are averaged over about 0.1 eV, so beside a steep edge they take in its tail.", "The empty d shell of K isn't projected on, though those of Ca, Sr and Ba are. So the other atoms' figures take in part of that weight, and can read up to about a fifth higher than they would beside one of those three.", "The rest of the states lies in shells that aren't named, such as most elements' outer s, or in no orbital, as between the atoms. Most metals' empty p shells aren't projected on, so their neighbours' counts and shares take in part of that weight.", "These states are calculated without spin–orbit coupling, which would split Br 4p.", "The remaining notes are on the crystal's structure and ground state.", "r²SCAN+U+rVV10 can choose the wrong magnetic order, or give one to a crystal that really has none."], "caution": "The crystal's structure or ground state is in some doubt; see the notes after the results.", "values": {"filled_shells": {"K 3p": {"electrons_per_atom": 6.0, "centre_eV": -14.34, "lower_mark_eV": -14.4, "upper_mark_eV": -14.3}, "Cr 3d": {"electrons_per_atom": 4.7, "centre_eV": -2.55, "lower_mark_eV": -5.3, "upper_mark_eV": -0.7}, "Br 4p": {"electrons_per_atom": 5.6, "centre_eV": -3.78, "lower_mark_eV": -5.3, "upper_mark_eV": -2.6}, "Cl 3p": {"electrons_per_atom": 5.6, "centre_eV": -4.32, "lower_mark_eV": -5.8, "upper_mark_eV": -2.7}}, "states_at_the_fermi_level_per_eV_per_atom": 0.16, "mean_states_per_eV_per_atom_in_ranges_from_the_fermi_level": {"−1.5 to 0 eV": 0.13, "−0.3 to 0 eV": 0.16, "0 to 0.3 eV": 0.16, "0 to 1.5 eV": 0.13}, "shares_at_the_fermi_level_percent": {"Cr 3d": 70, "Cl 3p": 12, "Br 4p": 8, "the rest": 10}, "states_at_the_fermi_level_per_eV_per_atom_of_its_element": {"Cr 3d": 0.57, "Br 4p": 0.065, "Cl 3p": 0.047}}, "structure": {"cell": {"a": 4.894, "c": 5.289}, "sites": [["K", "1a", 0, 0, 0], ["Cr", "1d", 0.5, 0.5, 0.5], ["Br", "1c", 0.5, 0.5, 0], ["Cl", "2e", 0, 0.5, 0.5]], "relaxed_in": "r²SCAN+U+rVV10 (U = 1 eV on Cr)", "starting_structure": "a calculated one from the Alexandria database"}, "ground_state": {"method": "r²SCAN+U+rVV10", "program": "our DFT code", "energy_above_hull_meV_per_atom": 38, "magnetic_order": "ferromagnetic"}, "notes_on_the_results": {"notes": ["Within 1.5 eV of the Fermi level the density of states, per eV and atom and averaged over about 0.1 eV, is highest (0.39) at the lower end of that range. Unaveraged, it is under 0.002, as in a gap or a very light band, from about −1.49 to −1.24 eV.", "The remaining notes are on the crystal's structure and ground state.", "The Cr ions lie on a symmetry axis and, by a rough count from the net moment, may have their d level partly filled, and no run started from a Jahn–Teller distortion that alternates from ion to ion. So r²SCAN+U+rVV10 could have missed a gap that needs such a distortion, or an order of the orbitals or charges.", "The electrons with a U may settle in several states, and this is the lowest that a search found in this cell.", "The crystal comes out as a metal with its U, which suits insulators: a U favours moments, and an order of charges or orbitals that would open a gap can be missed."]}, "run_times": {"this_property": ["Our DFT code, r²SCAN+U+rVV10 single point with density of states (5 atoms, 7×7×7 k-mesh, 2,548-point k-mesh for the density of states, spin-polarised): 25 s on 16 vCPUs (Intel Xeon)."]}}